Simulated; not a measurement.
{"formula": "AuGaSe2", "space_group": "C2", "property": "Mössbauer parameters", "of": {"nucleus": "197Au"}, "method": {"name": "r²SCAN+rVV10", "program": "dft", "known_error": "Those of linear gold(I) were 11 to 38% too small, and those of square-planar gold(III) up to 1.9 mm/s off, most of all where the measured one is near zero."}, "notes": ["Spin–orbit coupling is left out, which can move the gradients at and beside Au. In our tests it moved some heavy elements' by next to nothing, and Bi's in Bi₂Se₃ by over half.", "The remaining notes are on the crystal's structure and ground state.", "The gap in r²SCAN+rVV10 is typically 20 to 30% too narrow, by our tests."], "caution": "The crystal's structure or ground state is in some doubt; see the notes after the results.", "structure": {"cell": {"a": 11.669, "b": 6.459, "c": 6.272, "beta": 121.1}, "sites": [["Au", "4c", 0.1352, 0, 0.215], ["Ga", "4c", 0.1379, 0.3879, 0.0071], ["Se", "4c", 0.094, 0.3368, 0.3508], ["Se", "4c", 0.1515, 0.7601, 0.926]], "relaxed_in": "r²SCAN+rVV10", "starting_structure": "a calculated one from the Alexandria database"}, "values": {"sites": {"Au": {"isomer_shift_mm_per_s": null, "quadrupole_splitting_mm_per_s": -4.46, "Vzz_1e21_V_per_m2": -39.8, "asymmetry": 0.6, "Vzz_axis": "towards a neighbouring Se"}}}, "ground_state": {"method": "r²SCAN+rVV10", "program": "dft", "energy_above_hull_meV_per_atom": 136, "magnetic_order": "none"}, "notes_on_the_results": {"notes": ["The parameters are for atoms at rest. Velocities are for the γ ray of 77.3 keV. The splitting has the sign of eQVzz, for the ground level's tabulated quadrupole moment Q of +547 mb (Stone, IAEA, INDC(NDS)-0833, 2021).", "At Au the isomer shift comes out as +1.06 mm/s.", "By Löwdin's projections in the DFT code, Au's d orbitals hold 9.71 electrons, and dxy + dx²−y² − (dxz + dyz)/2 − dz² is +0.15, with z along the axis of Vzz. These counts move charge from anions to cations, so they compare only between sites with like neighbours, and to about 0.03 electron. A positive imbalance makes Vzz more positive, but uneven p orbitals, which aren't counted, often outweigh it.", "The isomer shift is against a source in Pt, from the density at the nucleus by a straight line that is fitted to the measured shifts of 12 sites. It misses those by nearly a fifth of their range, so the shift isn't given as a value.", "The remaining notes are on the crystal's structure and ground state.", "The crystal's relaxation moved far from the starting structure.", "Another structure of this formula, one from OQMD in space group P4_2/m, lies 55 meV per atom below the crystal."]}, "run_times": {"this_property": ["r²SCAN+rVV10 single point with electric field gradients (8 atoms, 200 k-points): 31 s on 4 vCPUs (Intel Xeon).", "r²SCAN+rVV10 single point (8 atoms, 200 k-points): 78 s on 4 vCPUs (Intel Xeon).", "Together these used 7.3 vCPU-minutes."]}}